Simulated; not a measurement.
{"formula": "Ni4Mo4O17(O2)", "space_group": "P1", "property": "a calculation that gave no result", "of": {"calculation": "the dielectric response"}, "method": {"name": "the dielectric response, for the crystal as relaxed in r²SCAN+U (U = 2.4 eV on Ni and 2.7 eV on Mo)", "program": "dft"}, "notes": ["Perturbation theory here doesn't take r²SCAN+U with spin. So this calculation moves atoms for the vibrations and the Born charges, and takes the electronic permittivity from HSE06, or failing that from PBEsol. It also repeats the whole in PBEsol, for comparison.", "The remaining notes are on the crystal's structure and ground state.", "In our tests on oxides, the gap in r²SCAN with a U missed measured ones by 0.5 eV on average, and was about as often too wide as too narrow.", "r²SCAN+U can choose the wrong magnetic order, or give one to a crystal that really has none."], "caution": "The crystal's structure or ground state is in some doubt; see the notes after the results.", "structure": {"cell": {"a": 6.813, "b": 6.866, "c": 9.24, "alpha": 76.84, "beta": 84.47, "gamma": 75.92}, "sites": [["Ni", "1a", 0, 0, 0], ["Ni", "1a", 0.0368, 0.1809, 0.2711], ["Ni", "1a", 0.3272, 0.4887, 0.6749], ["Ni", "1a", 0.3839, 0.667, 0.9422], ["Mo", "1a", 0.1929, 0.6354, 0.2873], ["Mo", "1a", 0.1983, 0.0296, 0.655], ["Mo", "1a", 0.4412, 0.1322, 0.0251], ["Mo", "1a", 0.9396, 0.5374, 0.9191], ["O", "1a", 0.0376, 0.4619, 0.296], ["O", "1a", 0.0313, 0.5244, 0.7381], ["O", "1a", 0.0538, 0.8998, 0.2223], ["O", "1a", 0.066, 0.7001, 0.9847], ["O", "1a", 0.1104, 0.0561, 0.4787], ["O", "1a", 0.2811, 0.6091, 0.4632], ["O", "1a", 0.3199, 0.9673, 0.9576], ["O", "1a", 0.3378, 0.1466, 0.2036], ["O", "1a", 0.3361, 0.7641, 0.7188], ["O", "1a", 0.3513, 0.2049, 0.6475], ["O", "1a", 0.3942, 0.3835, 0.9009], ["O", "1a", 0.4031, 0.5812, 0.1649], ["O", "1a", 0.6516, 0.4491, 0.6132], ["O", "1a", 0.6815, 0.6411, 0.9136], ["O", "1a", 0.7002, 0.03, 0.0348], ["O", "1a", 0.7064, 0.5857, 0.5243], ["O", "1a", 0.7717, 0.2132, 0.3097], ["O", "1a", 0.9898, 0.2836, 0.0397], ["O", "1a", 0.9869, 0.0832, 0.7767]], "relaxed_in": "r²SCAN+U (U = 2.4 eV on Ni and 2.7 eV on Mo)", "starting_structure": "a calculated one from the Alexandria database"}, "ground_state": {"method": "r²SCAN+U", "program": "dft", "energy_above_hull_meV_per_atom": 79, "magnetic_order": "antiferromagnetic"}, "notes_on_the_results": {"notes": ["It was stopped before it finished.", "The remaining notes are on the crystal's structure and ground state.", "The crystal holds O₂ or O₃ units that are hardly reduced. They gain from oxygen's fitted energy without having reacted, so it looks more stable than it is."]}, "run_times": {"this_calculation": ["r²SCAN+U finite-difference Γ-point phonons with their ground state, unfinished (54 atoms, 36 k-points, spin-polarised): 12 h on 16 vCPUs (Intel Xeon)."]}}